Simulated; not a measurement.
{"property": "core-level binding energies and their shifts (XPS)", "surface": "AlN(10-10), with one NH₂ on each top Al and one H on each top N", "species": "Hf(NMe2)4 (tetrakis(dimethylamido)hafnium), adsorbed whole. Its Hf is bonded to 1 N of the surface. It accepts 2 hydrogen bonds.", "structure_from": "r²SCAN+rVV10 in our DFT code relaxed it, after a search with a learned potential. It's the lowest structure found in which the adsorbate stays whole, and its reactions, which may lead lower, weren't searched for. In that functional it lies at -1.09 eV from the clean slab and the free adsorbate.", "series": ["Core levels after adsorption of Hf(NMe2)4 on AlN(10-10), changing how the surface is ended"], "slab": "The slab was cut from the bulk crystal, with 4 bilayers and the same ending on its back. That and the lowest 2 bilayers are held. The best arrangements from annealing with the learned potential PET-MAD-S were at most 0.01 eV lower in DFT. Here its cell has 48 Al, 64 N, 60 H, Hf and 8 C in all, on 0.93 nm², which makes 1.08 of the added species per nm².", "definition": "A binding energy is the energy that takes one electron out of that atom's core shell, with the other electrons relaxed and the nuclei held, as in the main line of an X-ray photoelectron spectrum (XPS). It counts from the clean face's vacuum level, with the substrate's own lines held where they are on the clean face, as spectra are aligned in practice. A measured spectrum counts from the sample's Fermi level, and so lies several eV lower, so it's the distances between the lines here, the substrate's included, that compare with one. A shift is this line less the other, so that a positive one is a higher binding energy. Its initial-state part is the change in the depth of the shell's Kohn–Sham level without a hole, and its final-state part is the rest, which is negative where the hole is better screened. Satellites, multiplets and vibrations are left out.", "method": "Plane-wave PAW DFT in VASP 6.6.1, in r²SCAN, HSE06 and PBEsol, all on that one structure, with a cutoff of 450 eV, real-space projectors, Gaussian smearing of 0.05 eV, the Γ point, and the Coulomb kernel cut off across the vacuum. The PAW files are Al_GW, N_GW, H, Hf_sv_GW and C. Each energy is the difference of two self-consistent total energies, with and without the hole (ΔSCF). The hole is spherical and has no spin, and the rest of the core is frozen. The runs have no spin. The electron leaves the slab. Our own classical correction turns the thin slab, with a hole in every cell, into a thick solid with one hole. It treats the hole as a charge in a layered dielectric (after Komsa and Pasquarello, Phys. Rev. Lett. 110, 095505, 2013), whose permittivity is the slab's own answer to a field in r²SCAN. With a hole the bands' fillings are held, with few or no empty bands, so VASP's warnings of too few bands and of their order are expected. The energy is minimised until a step gains under 3 meV, or for at most 16 steps (twice, if those still gain over 30), in PBEsol from the ground state's orbitals, and then in each other functional from the last one's. That aims at the state which grows out of the ground state, though where the hole pulls an empty level down, electrons can drift into it. Charges are Bader's, from critic2, and count the hole's own. They're only a rough guide to a shift, since a hole makes its atom's basin swell, and the border between two atoms of one element moves easily. So a species' gain of Bader electrons overstates what the hole draws from the slab, most of all where its atom is bonded to the surface. A bond here is a distance within about 0.4 Å of the sum of two covalent radii.", "scale": "The calculation gives only differences, so each functional is made to match one measured line of each element, which no shift depends on: Hf 4f7/2 at 14.2 eV from the Fermi level in hafnium (as given by the X-Ray Data Booklet), with HSE06 made to match r²SCAN on HfCl4 gas instead; N 1s at 405.52 eV in NH3 gas (as given by Jana and Herbert, 2023); C 1s at 290.84 eV in CH4 gas (as given by Wang and Chong, 2025); Al 2p3/2 at 72.7 eV from the Fermi level in aluminium (as given by Preobrajenski et al., 2021), with HSE06 made to match r²SCAN on AlCl3 gas instead. ", "known_errors": "Our lab check was on OH, water and small molecules on oxides, half of them on TiO₂. r²SCAN missed 14 measured shifts between two lines of one element in one sample by 0.30 eV on average, or 11% of their mean size (HSE06 by 0.31 eV and PBEsol by 0.29 eV), and by 1.1 at most, and had the right sign in 14 of the 14 of 0.2 eV or more. It missed 4 distances between lines of unlike elements by 0.34 eV on average, or 0.16% (HSE06 by 0.26 eV and PBEsol by 0.53 eV), and by 0.5 at most. That met our own marks. It had no case like this one, with such a species on this sort of substrate, so these values' errors may be larger. A transition metal's own line in a compound is less sure: r²SCAN missed 6 measured shifts of Ti, Cr, Fe and Co between gases by 0.45 eV on average, or 18% (HSE06 by 0.30 eV). The scale of Hf and Al is set in a metallic crystal, and carries over to other materials less well. On such scales r²SCAN's binding energies of gases were off from measurements by -0.1 to +0.1 eV for Sn, -1.2 to -0.3 eV for Ti, -1.1 to -0.3 eV for Cr, +0.3 to +0.4 eV for Fe and +0.2 to +0.9 eV for Co (at most 0.3%), and no other element was tested. A distance between such a line and another element's has that error too, and shifts between like compounds should be surer. On the molecules by which we chose the PAW files, r²SCAN's shifts differed on average from those of all-electron PySCF, whose whole core relaxes, by 0.04 eV for Hf (2%; 3 molecules; 0.25 eV in the final-state part alone), 0.04 eV for N (1%; 8 molecules; 0.02 eV in the final-state part alone), 0.05 eV for C (1%; 10 molecules; 0.03 eV in the final-state part alone) and 0.15 eV for Al (6%; 6 molecules; 0.09 eV in the final-state part alone). In tests on a few insulators and semiconductors, a line moved by 0.03 eV on average and 0.16 at most with the holes twice as far apart, at the same coverage (21 holes, in PBEsol); by 0.03 eV on average and 0.10 at most with a thicker slab (9 holes, in PBEsol); by 0.01 eV on average and 0.08 at most with a finer k-mesh (15 holes, in PBEsol); by 0.03 eV on average and 0.13 at most with a cutoff of 600 eV and exact projectors (9 holes, in r²SCAN). Between our thin slabs of one compound, the distance of the substrate's own lines from each other varies by up to about 0.4 eV (0.7 in SrTiO₃). No shift of a surface species from a free molecule was checked against measurements, and such a one also has the error of the face's vacuum level. The lines are for this coverage, and include the field of the species in the other cells. In three PBEsol tests outside metals, a quarter of the coverage moved a line by 0.14 to 0.37 eV, or 14 to 27% of the species' change to the vacuum level. A line also depends on its structure: bonds 0.02 Å shorter moved one molecule's Hf 4f by 0.22 eV.", "substrate": {"about": "Its own lines are of a hole on one atom near the clean slab's middle, which is only 6 Å under its outermost atoms, moved by their initial-state shifts to the mean of that element's atoms there.", "binding_energy_eV": {"Al 2p3/2": {"r²SCAN": 77.44, "HSE06": 77.36, "PBEsol": 77.21}, "N 1s": {"r²SCAN": 400.87, "HSE06": 400.94, "PBEsol": 400.94}}, "electronic_permittivity_in_the_slab's_middle_in_r²SCAN": 4.1, "change_of_the_vacuum_level_from_the_clean_face's_in_r²SCAN_eV": 0.69}, "lines": [{"line": "Hf 4f7/2", "atom": "Hf1", "which_is": "Hf in Hf(NMe2)4, bonded to 4 N, and to N of the surface", "atoms_like_it_with_itself": 1, "bond_lengths_ang": {"N": [2.04, 2.04, 2.06, 2.08], "surface N": [2.64]}, "height_over_the_clean_face's_outermost_heavy_atom_ang": 2.7, "binding_energy_eV": {"r²SCAN": 18.94, "HSE06": 18.92, "PBEsol": 18.6}, "shifts": [{"from": "free Hf(NMe2)4's Hf bonded to 4 N", "eV": {"r²SCAN": -1.25, "HSE06": -1.27, "PBEsol": -1.32}, "initial-state_part_in_r²SCAN_eV": -0.37, "final-state_part_in_r²SCAN_eV": -0.88}], "in_r²SCAN": {"bader_charge_without_and_with_the_hole_e": [2.36, 2.35], "species'_gain_of_bader_electrons_with_the_hole": 0.13, "correction_for_the_hole's_images_already_included_eV": 4.58}}, {"line": "N 1s", "atom": "N2", "which_is": "N in Hf(NMe2)4, bonded to 2 C and Hf", "atoms_like_it_with_itself": 1, "bond_lengths_ang": {"C": [1.44, 1.45], "Hf": [2.04]}, "height_over_the_clean_face's_outermost_heavy_atom_ang": 4.8, "binding_energy_eV": {"r²SCAN": 401.22, "HSE06": 401.26, "PBEsol": 401.38}, "shifts": [{"from": "the substrate's own line", "eV": {"r²SCAN": 0.35, "HSE06": 0.32, "PBEsol": 0.43}, "initial-state_part_in_r²SCAN_eV": -0.25, "final-state_part_in_r²SCAN_eV": 0.6}, {"from": "free Hf(NMe2)4's N bonded to 2 C and Hf", "eV": {"r²SCAN": -1.74, "HSE06": -1.75, "PBEsol": -1.75}, "initial-state_part_in_r²SCAN_eV": -0.91, "final-state_part_in_r²SCAN_eV": -0.83}], "in_r²SCAN": {"bader_charge_without_and_with_the_hole_e": [-1.29, -1.21], "species'_gain_of_bader_electrons_with_the_hole": 0.11, "correction_for_the_hole's_images_already_included_eV": 4.79}}, {"line": "N 1s", "atom": "N3", "which_is": "N in Hf(NMe2)4, bonded to 2 C and Hf", "atoms_like_it_with_itself": 3, "bond_lengths_ang": {"C": [1.44, 1.45], "Hf": [2.06]}, "hydrogen_bonds": ["accepted from N, 2.21 Å from the H"], "height_over_the_clean_face's_outermost_heavy_atom_ang": 2.6, "binding_energy_eV": {"r²SCAN": 401.52, "HSE06": 401.55, "PBEsol": 401.65}, "shifts": [{"from": "the substrate's own line", "eV": {"r²SCAN": 0.66, "HSE06": 0.61, "PBEsol": 0.71}, "initial-state_part_in_r²SCAN_eV": 0.15, "final-state_part_in_r²SCAN_eV": 0.51}, {"from": "free Hf(NMe2)4's N bonded to 2 C and Hf", "eV": {"r²SCAN": -1.44, "HSE06": -1.45, "PBEsol": -1.48}, "initial-state_part_in_r²SCAN_eV": -0.52, "final-state_part_in_r²SCAN_eV": -0.92}], "in_r²SCAN": {"bader_charge_without_and_with_the_hole_e": [-1.33, -1.21], "species'_gain_of_bader_electrons_with_the_hole": 0.1, "correction_for_the_hole's_images_already_included_eV": 4.54}}, {"line": "C 1s", "atom": "C4", "which_is": "C in Hf(NMe2)4, bonded to 3 H and N", "atoms_like_it_with_itself": 8, "bond_lengths_ang": {"H": [1.09, 1.1, 1.1], "N": [1.45]}, "height_over_the_clean_face's_outermost_heavy_atom_ang": 3.4, "binding_energy_eV": {"r²SCAN": 289.49, "HSE06": 289.51, "PBEsol": 289.42}, "shifts": [{"from": "free Hf(NMe2)4's C bonded to 3 H and N (the mean of 8 such atoms, at 290.92 eV in r²SCAN, which lie from 290.85 to 290.98)", "eV": {"r²SCAN": -1.42, "HSE06": -1.43, "PBEsol": -1.47}, "initial-state_part_in_r²SCAN_eV": -0.52, "final-state_part_in_r²SCAN_eV": -0.9}], "in_r²SCAN": {"bader_charge_without_and_with_the_hole_e": [0.4, -0.74], "species'_gain_of_bader_electrons_with_the_hole": 0.09, "range_of_the_like_atoms'_initial-state_shifts_from_this_one_eV": [-0.41, 0.28], "correction_for_the_hole's_images_already_included_eV": 4.61}}, {"line": "N 1s", "atom": "N5", "which_is": "surface N bonded to 2 H and Al, and to Hf of the species", "atoms_like_it_with_itself": 1, "bond_lengths_ang": {"H": [1.02, 1.02], "Al": [1.88], "species Hf": [2.64]}, "hydrogen_bonds": ["donated to N, 2.33 Å from the H", "donated to N, 2.39 Å from the H"], "height_over_the_clean_face's_outermost_heavy_atom_ang": 0.1, "binding_energy_eV": {"r²SCAN": 401.96, "HSE06": 401.98, "PBEsol": 401.87}, "shifts": [{"from": "the substrate's own line", "eV": {"r²SCAN": 1.09, "HSE06": 1.04, "PBEsol": 0.93}, "initial-state_part_in_r²SCAN_eV": 0.4, "final-state_part_in_r²SCAN_eV": 0.69}], "in_r²SCAN": {"bader_charge_without_and_with_the_hole_e": [-1.6, -1.43], "correction_for_the_hole's_images_already_included_eV": 4.29}}], "agreement_of_the_functionals": {"shifts_whose_sign_they_agree_on": 7, "shifts_whose_sign_they_disagree_on": 0, "their_mean_span": "0.08 eV, or 7% of the shifts' mean size"}, "clean_face's_top_atoms'_binding_energies_in_r²SCAN_eV": ["N bonded to 2 H and Al, 0.0 Å deep: 401.86", "N bonded to H and 3 Al, 1.8 Å deep: 401.85", "N bonded to 4 Al, 2.7 Å deep: 400.91"], "structure": {"about": "In Å, with z along the outward normal. The atoms with lines are numbered, and the rest of the species and the slab's nearest atoms follow.", "cell_ang": [[10.556, 0.0, 0.0], [-4.685, 8.773, 0.0], [0.0, 0.0, 30.0]], "atoms": ["Hf1 0.00 0.00 0.00", "N2 0.10 -0.10 2.04", "N3 -2.06 0.04 -0.16", "C4 2.23 2.05 0.68", "N5 0.09 -0.16 -2.63", "C -2.82 1.01 -0.90", "C -2.92 -0.72 0.73", "H -3.66 0.55 -1.44", "H -3.25 1.79 -0.24", "H -2.19 1.53 -1.63", "H -3.48 -0.05 1.41", "H -2.33 -1.40 1.35", "H -3.66 -1.31 0.17", "C 2.32 -1.92 -0.55", "N 0.90 -1.81 -0.27", "C 0.19 -3.05 -0.45", "H 2.52 -2.17 -1.61", "H 2.83 -0.97 -0.34", "H 2.80 -2.70 0.05", "H -0.85 -2.94 -0.13", "H 0.64 -3.87 0.14", "H 0.17 -3.39 -1.50", "C 0.72 2.90 -0.94", "N 1.14 1.73 -0.21", "H -0.05 2.66 -1.68", "H 1.57 3.35 -1.48", "H 0.31 3.69 -0.28", "H 2.50 1.19 1.29", "H 3.12 2.38 0.12", "H 1.97 2.87 1.37", "C 0.65 -1.08 2.93", "C -0.48 1.01 2.77", "H 1.08 -1.91 2.37", "H 1.45 -0.66 3.57", "H -0.11 -1.49 3.62", "H -0.90 1.76 2.09", "H -1.29 0.68 3.44", "H 0.27 1.52 3.40", "H 1.09 -0.26 -2.50", "H -0.31 -1.08 -2.47", "Al -0.19 0.29 -4.43", "H 0.82 5.09 -2.14", "H 1.52 3.67 -3.57", "H 2.30 1.25 -1.95", "H -2.85 4.14 -2.03", "H -2.23 -1.19 -1.99", "H 6.53 0.80 -3.60", "H 6.52 2.70 -2.35", "H -1.33 4.58 -2.39", "H 0.13 6.56 -1.99", "H -1.31 2.35 -3.63", "H 1.12 -2.17 -3.60", "H 4.98 3.05 -1.97", "H -3.39 -2.26 -2.36", "N -2.14 4.09 -2.75", "H -1.66 -3.50 -3.63", "H 3.87 1.36 -2.43", "N 5.58 2.72 -2.71", "H 3.77 -0.59 -3.64", "N 2.92 1.16 -2.75", "N 0.39 5.84 -2.65", "N -2.57 -1.80 -2.74"]}, "run_times": ["the ground state of a slab in VASP, in PBEsol and then r²SCAN and then HSE06, with its answer to a field (181 atoms): 2,243 s on 16 vCPUs (AMD EPYC).", "a core hole of a slab in VASP, in PBEsol and then r²SCAN and then HSE06, 5 runs (181 atoms): 719 to 1,208 s each on 16 vCPUs (AMD EPYC, Intel Xeon)."]}